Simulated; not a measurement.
{"formula": "Yb2AlGe3", "space_group": "Pnma", "property": "plasma frequency and Fermi velocity", "method": {"name": "r²SCAN", "program": "The DFT code and BoltzTraP2 26.3.1", "known_error": "In our tests on 28 metals, its plasma frequencies missed the measured ones by 13% in the median and were mostly too high, most of all in the magnets Fe and FeSn, at 1.7 and 2.6 times the measured."}, "notes": ["BoltzTraP2 interpolated the bands from 3472 irreducible k-points. The sums over the Fermi surface are at 300 K, without spin–orbit coupling. The plasma frequency is Drude's, unscreened. All electrons are taken to have one mean free path λ, which isn't calculated. Correlations that make electrons heavier are left out.", "The remaining notes are on the crystal's structure and ground state.", "r²SCAN binds trivalent Yb too weakly, by about 0.6 eV for each Yb atom beyond its usual error, and divalent YbCl₂ by 0.4, in our tests against measurement. It also puts Yb's filled 4f levels too high, which narrows the gap of a compound of divalent Yb or closes it."], "caution": "The crystal's structure or ground state is in some doubt; see the notes after the results.", "structure": {"cell": {"a": 6.829, "b": 4.157, "c": 18.081}, "sites": [["Yb", "4c", 0.1678, 0.25, 0.0826], ["Yb", "4c", 0.1943, 0.25, 0.2987], ["Al", "4c", 0.4572, 0.25, 0.9403], ["Ge", "4c", 0.1239, 0.25, 0.6866], ["Ge", "4c", 0.2482, 0.25, 0.4657], ["Ge", "4c", 0.4913, 0.25, 0.685]], "relaxed_in": "r²SCAN", "starting_structure": "a calculated one from the Materials Project"}, "values": {"plasma_frequency_eV": 1.81, "rms_fermi_velocity_1e5_m_per_s": 2.0, "resistivity_times_mean_free_path_1e-16_ohm_m2": 32.9, "lowest_plasma_frequency_eV": 1.4, "highest_plasma_frequency_eV": 2.42, "resistivity_times_mean_free_path_along_best_axis_1e-16_ohm_m2": 19.5, "resistivity_times_mean_free_path_along_worst_axis_1e-16_ohm_m2": 50.9}, "ground_state": {"method": "r²SCAN", "program": "dft", "energy_above_hull_meV_per_atom": 0, "magnetic_order": "none"}, "notes_on_the_results": {"notes": ["The plasma frequency is 2.42 eV along b, 1.42 along a and 1.40 along c, with a root mean square of 1.81. On their own k-mesh, these sums have 0.67 states per eV and atom at the Fermi level.", "The resistivity times λ is 19.5 × 10⁻¹⁶ Ω m² along b, 49.4 along c and 50.9 along a, with a harmonic mean of 32.9.", "The remaining notes are on the crystal's structure and ground state.", "Spin–orbit coupling takes the ground state's density of states at the Fermi level from 0.73 to 2.56 per eV per atom. So large a change may come from a sharp peak, and is then unreliable."]}, "run_times": {"this_property": ["r²SCAN single point with band energies, 20 runs (24 atoms, 100 k-points): from 27 s (bands at 40 k-points) to 2.1 min (bands at 320 k-points) on 16 vCPUs (AMD EPYC), summing to 32 min.", "BoltzTraP2, band interpolation and Boltzmann transport, 5 runs (24 atoms, 60 bands): from 8 s (90 irreducible k-points) to 27 s (1,280 irreducible k-points) on 4 vCPUs (AMD EPYC), summing to 69 s.", "BoltzTraP2, band interpolation and Boltzmann transport (24 atoms, 60 bands, 3,472 irreducible k-points): 75 s on 32 vCPUs (AMD EPYC).", "Together these used 9.4 vCPU-hours."]}}